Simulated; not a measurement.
{"material": "amorphous Si₅₉Ca₄₁ oxide", "family": "silicate glasses and oxynitrides", "design": {"base": "Si", "second": "Ca", "second_percent": 41, "third": null, "third_percent": 0, "fourth": null, "fourth_percent": 0, "nitrogen": 0}, "nominal_atomic_percent": {"Ca": 15.83, "O": 61.39, "Si": 22.78}, "method": "One cell of this glass, which learned potentials quenched from the melt and DFT then relaxed. One cell's values scatter about the glass's. Springs kept the hot anions from pairing. So fast a quench leaves more disorder than a real glass has, and the composition may really crystallise or unmix. VASP then calculated the cells in r²SCAN+rVV10 at one k-point, without spin. A cell counts as relaxed if no force is over 0.15 eV/Å. A learned potential proposes how the ions follow a strain or a field, and directions in which it slides are pinned. That can leave one cell's modulus a fifth too high. The moduli are Voigt's averages, an upper bound. Neighbours are counted within 1.32 times the cation's usual distance to its three nearest anions, and their means are over the cations. The mean bond length averages each kind of bond's median. The formation energy is from the elements' crystals and molecules, whose runs had their own cutoff and k-meshes, with no correction. The electrons' responses are plain r²SCAN's. The spectrum is of independent electrons on a finer mesh, with the empty bands raised by HSE06's shift. Tauc's line is fitted where α is 30,000 to 200,000 per cm, and no gap is given where it ends well below the cells' lowest transitions. The index is at 633 nm, from ε∞ in a finite field, with that spectrum's dispersion.", "check_against_measurements": {"summary": "Against measurements on dense films and bulk glasses of oxides and oxynitrides, this method's mean error, and its root-mean-square error in a change, were: density 1% low and 5% (45 cases); Young's modulus 18% low and 21% (29 cases); index 1% high and 3% (34 cases); dielectric constant κ 3% low and 37% (76 cases); Tauc gap 13% low and 23% (31 cases, and 1 with no value). Over amorphous materials of all sorts, they were 1% high and 2% for 50 bond lengths, and 1% high and 13% for 53 coordination numbers. No formation energy or thermal conductivity was compared.", "properties": {"density": {"bar": "met", "least_change_taken_as_resolved": "12%"}, "Young's modulus": {"bar": "missed, with an error in a change of 21% (23% among films), against a bar of 11% and 64% for predicting no change", "least_change_taken_as_resolved": "26%"}, "refractive index": {"bar": "missed, with an error in a change of 4.1% among films, against a bar of 3.5% and 19% for predicting no change", "least_change_taken_as_resolved": "7%"}, "dielectric constant κ": {"bar": "missed, with an error in a change of 37% (45% among films), against a bar of 15% and 90% for predicting no change", "least_change_taken_as_resolved": "57%"}, "Tauc gap": {"bar": "missed, with an error in a change of 23%, against a bar of 9% and 39% for predicting no change", "least_change_taken_as_resolved": "26%"}, "mean bond length": {"bar": "missed, with an error in a change of 2.7% among films, against a bar of 2% and 22% for predicting no change", "least_change_taken_as_resolved": "4%"}, "mean coordination number": {"bar": "missed, with an error in a change of 13% (15% among films), against a bar of 10% and 69% for predicting no change", "least_change_taken_as_resolved": "17%"}}}, "atoms_in_the_cell": {"Ca": 16, "O": 62, "Si": 23}, "density_g_per_cm3": 2.759, "youngs_modulus_gpa": 75.672, "mean_coordination": 4.795, "mean_bond_length_angstrom": 2.01, "formation_energy_ev_per_atom": -3.164, "static_dielectric_constant": 8.291, "refractive_index": 1.616, "tauc_gap_ev": 6.3, "bulk_modulus_gpa": 58.399, "shear_modulus_gpa": 29.466, "electronic_dielectric_constant": 2.572, "hse06_gap_between_levels_at_gamma_ev": 5.607, "failures": [], "structure_from_the_learned_potential": {"cubic_cell_side_angstrom": 11.115, "positions_angstrom": {"Ca": [[10.78, 2.729, 4.556], [1.556, 4.833, 0.238], [6.63, 1.215, 6.274], [2.166, 5.693, 3.542], [7.404, 3.86, 3.99], [1.917, 4.522, 6.765], [8.839, 10.601, 10.466], [9.025, 6.186, 8.42], [2.671, 1.017, 5.179], [2.16, 10.969, 10.379], [10.313, 0.755, 7.675], [9.249, 4.41, 1.181], [3.252, 8.025, 0.739], [6.792, 7.525, 10.919], [10.546, 8.19, 2.603], [4.287, 6.423, 8.846]], "O": [[1.927, 3.771, 2.083], [4.207, 4.412, 3.496], [1.383, 1.519, 0.824], [7.168, 10.675, 4.607], [5.983, 9.565, 7.88], [9.464, 4.713, 3.599], [4.993, 7.473, 4.273], [1.503, 8.872, 10.477], [1.869, 9.201, 5.594], [9.415, 5.272, 6.238], [6.785, 9.859, 10.397], [3.175, 10.344, 3.69], [11.02, 9.706, 7.552], [5.713, 2.581, 4.741], [1.316, 1.722, 3.537], [6.001, 2.628, 8.238], [7.609, 8.466, 6.087], [5.46, 5.031, 5.538], [0.563, 4.824, 4.946], [5.472, 10.8, 2.621], [0.074, 0.861, 9.83], [3.549, 1.477, 2.329], [8.415, 10.949, 6.801], [7.267, 7.375, 8.522], [10.975, 6.356, 1.059], [9.532, 8.547, 0.419], [8.368, 3.912, 8.185], [10.829, 3.373, 11.061], [2.263, 6.409, 9.938], [8.317, 1.39, 9.058], [8.493, 2.799, 5.737], [3.115, 6.182, 5.658], [9.842, 0.864, 3.511], [9.583, 9.716, 4.728], [1.984, 7.959, 3.05], [3.63, 5.843, 1.504], [3.225, 3.193, 5.553], [3.811, 4.362, 8.086], [10.851, 7.119, 9.564], [5.292, 7.28, 6.84], [5.695, 5.556, 10.404], [10.398, 7.103, 4.426], [7.157, 8.611, 3.121], [8.774, 6.127, 10.75], [3.343, 10.287, 1.026], [0.586, 10.047, 3.464], [3.335, 1.82, 8.378], [2.362, 10.584, 7.784], [4.444, 10.923, 9.309], [4.502, 0.405, 6.512], [4.712, 8.344, 9.908], [6.236, 5.955, 2.665], [7.208, 3.37, 10.497], [7.987, 10.924, 2.051], [5.291, 8.076, 1.557], [9.847, 1.031, 0.861], [5.646, 3.899, 1.396], [8.286, 2.585, 2.312], [10.756, 3.128, 7.077], [4.543, 3.147, 10.306], [1.799, 7.942, 7.927], [0.229, 0.608, 5.594]], "Si": [[1.332, 7.65, 9.48], [5.767, 4.054, 10.905], [1.97, 9.259, 3.964], [4.605, 3.702, 4.931], [5.507, 9.67, 9.466], [7.507, 2.735, 9.023], [6.895, 10.239, 3.057], [5.891, 7.57, 2.916], [3.773, 0.301, 7.894], [2.053, 2.191, 2.216], [10.677, 10.892, 4.417], [8.248, 9.903, 5.64], [9.28, 3.693, 6.807], [11.071, 1.79, 0.01], [10.243, 5.584, 4.744], [3.894, 10.988, 2.32], [6.592, 8.178, 7.325], [4.666, 6.491, 5.549], [10.046, 7.098, 11.055], [4.408, 3.024, 8.683], [1.38, 9.353, 7.164], [8.921, 1.147, 2.203], [4.855, 5.083, 2.173]]}}, "structure_relaxed_by_dft": {"cubic_cell_side_angstrom": 11.112, "positions_angstrom": {"Ca": [[10.803, 2.741, 4.566], [1.563, 4.835, 0.256], [6.626, 1.203, 6.266], [2.16, 5.692, 3.545], [7.402, 3.848, 3.986], [1.918, 4.551, 6.772], [8.829, 10.596, 10.469], [9.003, 6.174, 8.42], [2.677, 1.025, 5.176], [2.146, 10.946, 10.382], [10.316, 0.754, 7.677], [9.246, 4.415, 1.181], [3.245, 8.018, 0.74], [6.784, 7.522, 10.925], [10.56, 8.201, 2.595], [4.287, 6.417, 8.853]], "O": [[1.925, 3.77, 2.103], [4.205, 4.425, 3.506], [1.396, 1.525, 0.819], [7.17, 10.657, 4.6], [5.983, 9.576, 7.88], [9.469, 4.698, 3.596], [5.014, 7.469, 4.277], [1.495, 8.848, 10.476], [1.869, 9.209, 5.59], [9.396, 5.268, 6.229], [6.78, 9.851, 10.404], [3.195, 10.338, 3.693], [11.002, 9.701, 7.545], [5.704, 2.579, 4.75], [1.31, 1.701, 3.531], [5.998, 2.612, 8.234], [7.612, 8.462, 6.087], [5.459, 5.031, 5.548], [0.563, 4.842, 4.953], [5.483, 10.796, 2.609], [0.088, 0.858, 9.823], [3.558, 1.481, 2.341], [8.418, 10.951, 6.795], [7.26, 7.384, 8.535], [10.981, 6.356, 1.057], [9.539, 8.551, 0.419], [8.352, 3.907, 8.178], [10.831, 3.379, 11.059], [2.252, 6.383, 9.913], [8.324, 1.384, 9.06], [8.49, 2.783, 5.732], [3.112, 6.19, 5.65], [9.843, 0.883, 3.513], [9.593, 9.721, 4.72], [1.984, 7.957, 3.047], [3.615, 5.838, 1.501], [3.208, 3.202, 5.553], [3.825, 4.369, 8.071], [10.838, 7.102, 9.553], [5.287, 7.286, 6.848], [5.687, 5.554, 10.421], [10.372, 7.111, 4.412], [7.173, 8.597, 3.097], [8.763, 6.129, 10.757], [3.334, 10.28, 1.03], [0.601, 10.056, 3.459], [3.324, 1.825, 8.363], [2.353, 10.577, 7.787], [4.439, 10.93, 9.31], [4.494, 0.402, 6.503], [4.699, 8.346, 9.901], [6.239, 5.947, 2.647], [7.201, 3.367, 10.494], [8.0, 10.917, 2.045], [5.279, 8.076, 1.561], [9.858, 1.033, 0.861], [5.624, 3.88, 1.401], [8.274, 2.587, 2.298], [10.754, 3.138, 7.082], [4.532, 3.141, 10.298], [1.791, 7.937, 7.916], [0.237, 0.617, 5.6]], "Si": [[1.321, 7.631, 9.466], [5.758, 4.043, 10.907], [1.982, 9.261, 3.962], [4.598, 3.705, 4.94], [5.501, 9.676, 9.468], [7.503, 2.727, 9.022], [6.904, 10.227, 3.046], [5.896, 7.562, 2.911], [3.763, 0.3, 7.89], [2.057, 2.186, 2.217], [10.684, 10.903, 4.412], [8.258, 9.897, 5.638], [9.269, 3.687, 6.803], [11.076, 1.794, 0.006], [10.231, 5.589, 4.741], [3.904, 10.986, 2.317], [6.589, 8.184, 7.327], [4.669, 6.495, 5.555], [10.044, 7.096, 11.05], [4.406, 3.022, 8.671], [1.371, 9.352, 7.159], [8.923, 1.153, 2.199], [4.844, 5.077, 2.171]]}}, "run_times": ["melt and quench on the learned potential PET-MAD-S 1.6 (with VASP's single points, to correct its pressure), 6 runs (101 atoms): 5,665 to 7,943 s each on 4 vCPUs (AMD EPYC).", "r²SCAN+rVV10 relaxation in VASP, 6 runs (101 atoms): 325 to 562 s each on 16 vCPUs (AMD EPYC, Intel Xeon).", "r²SCAN response to a field in VASP, 4 runs (101 atoms): 1,352 to 2,038 s each on 16 vCPUs (AMD EPYC, Intel Xeon).", "r²SCAN response to a field in VASP (again, by damped steps, as the Born charges had missed their sum rule) (101 atoms): 3,876 s on 16 vCPUs (AMD EPYC).", "r²SCAN+rVV10 force constants in VASP, 4 runs (101 atoms): 446 to 1,249 s each on 16 vCPUs (AMD EPYC, Intel Xeon).", "r²SCAN+rVV10 elastic constants in VASP, 5 runs (101 atoms): 855 to 1,158 s each on 16 vCPUs (AMD EPYC, Intel Xeon).", "HSE06 levels in VASP, 4 runs (101 atoms): 156 to 573 s each on 16 vCPUs (AMD EPYC, Intel Xeon).", "r²SCAN optical spectrum in VASP, 4 runs (101 atoms): 409 to 1,372 s each on 16 vCPUs (AMD EPYC, Intel Xeon).", "r²SCAN+rVV10 elastic constants in VASP, with no result: 710 s on 16 vCPUs (Intel Xeon)."]}